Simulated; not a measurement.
{"formula": "Al11O15N", "space_group": "P1", "property": "point defect", "of": {"defect": "N vacancy"}, "method": {"name": "DD-RSH-CAM supercell at one k-point, with the atoms held where r²SCAN left them after a search in PBEsol, and corrected for its size", "program": "VASP 6.6.1, with our DFT code for the band gap and the permittivities, and pydefect 0.10.1 for the correction", "known_error": "Seven anion vacancies' levels were 0.2 eV from measured ones on average."}, "notes": ["Charges from +3 to −1 were calculated, in a supercell of 108 atoms whose images lie 11.1 Å apart. There, at one mean-value k-point, away from Γ, VASP relaxed twelve defect structures with PBEsol, and then, with r²SCAN, the best at each charge that the defect held. A relaxation stops, often at its first step in the second functional, once it is predicted to gain under 4 meV more in the first or 8 meV in the second, and that gain is counted. One that runs out of steps may have up to 50 meV left. The size correction (after Kumagai and Oba) uses a static permittivity of 8.5 to 9.1 by axis.", "But for a few atoms, the crystal's cell is nearly 2 copies of a smaller one. The smaller cell's bands and phonon branches are folded into this one's zone, so a gap may be direct, or a state or mode lie at Γ, only by that folding.", "The remaining notes are on the crystal's structure and ground state.", "The gap in r²SCAN is typically 20 to 30% too narrow, by our tests."], "caution": "Some of these results are doubtful; see the notes after them.", "structure": {"cell": {"a": 5.58, "b": 5.642, "c": 7.872, "alpha": 89.85, "beta": 88.84, "gamma": 89.77}, "sites": [["Al", "1a", 0, 0, 0], ["Al", "1a", 0.0009, 0.4875, 0.0002], ["Al", "1a", 0.0145, 0.2455, 0.6168], ["Al", "1a", 0.0311, 0.7396, 0.3555], ["Al", "1a", 0.2668, 0.2421, 0.2382], ["Al", "1a", 0.2721, 0.7498, 0.7372], ["Al", "1a", 0.5007, 0.745, 0.1191], ["Al", "1a", 0.5196, 0.236, 0.8568], ["Al", "1a", 0.5343, 0.002, 0.4844], ["Al", "1a", 0.5328, 0.4884, 0.4743], ["Al", "1a", 0.7596, 0.7499, 0.738], ["O", "1a", 0.0163, 0.9745, 0.7453], ["O", "1a", 0.0171, 0.5157, 0.7461], ["O", "1a", 0.035, 0.4869, 0.2278], ["O", "1a", 0.0365, 0.9951, 0.2283], ["O", "1a", 0.242, 0.7405, 0.978], ["O", "1a", 0.2484, 0.2436, 0.9927], ["O", "1a", 0.2812, 0.2465, 0.4818], ["O", "1a", 0.283, 0.7342, 0.4968], ["O", "1a", 0.497, 0.4889, 0.245], ["O", "1a", 0.4975, 0.9958, 0.2508], ["O", "1a", 0.5161, 0.5079, 0.7297], ["O", "1a", 0.7531, 0.2488, 0.4987], ["O", "1a", 0.7619, 0.7383, 0.4896], ["O", "1a", 0.7754, 0.7425, 0.9853], ["O", "1a", 0.7877, 0.2458, 0.972], ["N", "1a", 0.5149, 0.9737, 0.727]], "relaxed_in": "r²SCAN", "starting_structure": "a calculated one from the Materials Project"}, "values": {"stable_charges": null, "transition_levels": null}, "ground_state": {"method": "r²SCAN", "program": "our DFT code", "energy_above_hull_meV_per_atom": 53, "magnetic_order": "none"}, "notes_on_the_results": {"notes": ["VASP then ran DD-RSH-CAM on five of the defect's structures and on the perfect cell, with the atoms held. Those are the states that were stable in r²SCAN or might become so, and the hybrid hasn't tested any other charge. The valence-band top is the perfect cell's highest level, moved by r²SCAN's step from its k-point to the true top, and the gap of 7.7 eV is DD-RSH-CAM's by our DFT code. DD-RSH-CAM's share of exact exchange falls from 100% at short range to 32% at long range, which is the inverse of the crystal's electronic permittivity, and is half way between at 0.3 Å.", "Its levels in DD-RSH-CAM aren't settled, since not every run finished soundly.", "Counting from the valence-band top, the study from r²SCAN's energies, in HSE06's gap of 6.0 eV, has (+3/+2) at 1.70 eV; (+2/+1) at 1.72 eV; (+1/0) at 5.30 eV; (0/−1) at 5.88 eV. That puts (+3/+2) 4.25 eV, (+2/+1) 4.24 eV, (+1/0) 0.65 eV and (0/−1) 0.08 eV below HSE06's conduction-band bottom.", "These further numbers aren't settled. By DD-RSH-CAM's own states, at +3, +2, +1 and 0, (+3/+1) lies 2.89 eV above the valence-band top, and (+1/0) lies 1.22 eV below the conduction-band bottom."]}, "run_times": {"this_property": ["Our DFT code, r²SCAN DFPT permittivity and Born charges with their ground state (27 atoms, 36 k-points, further k-points of its own for the field's response): 20 s on 16 vCPUs (AMD EPYC).", "Our DFT code, RPA@r²SCAN dielectric matrix at one q-point with its ground state (27 atoms, 2 k-points, 1,034 empty bands, 150 eV screening cutoff): 26 s on 16 vCPUs (AMD EPYC).", "Our DFT code, DD-RSH-CAM single point (27 atoms, 24 k-points): 88 s on 16 vCPUs (AMD EPYC).", "Our DFT code, DD-RSH-CAM's screened stand-in single point with band energies (27 atoms, 24 k-points, bands at 1 k-point): 1.9 min on 16 vCPUs (AMD EPYC).", "Our DFT code, r²SCAN single point (27 atoms, 36 k-points): 31 s on 4 vCPUs (Intel Xeon Platinum 8375C).", "Our DFT code, HSE06 single point with band energies (27 atoms, 24 k-points, bands at 1 k-point): 1.7 min on 16 vCPUs (AMD EPYC).", "Our DFT code, r²SCAN single point with band energies (27 atoms, 72 k-points, bands at 4 k-points): 13 s on 16 vCPUs (AMD EPYC).", "Our DFT code, r²SCAN DFPT Γ-point phonons, permittivity and Born charges with their ground state (27 atoms, 36 k-points, further k-points of its own for the field's response): 62 s on 16 vCPUs (AMD EPYC).", "pydefect, finite-size charge corrections, 16 runs: 2 to 3 s each on 4 vCPUs, summing to 35 s.", "Its runs, timed or not, include those on the perfect crystal, and the semilocal search for the defect's structures."]}}